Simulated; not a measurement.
{"molecule": "GeMe3(NSi2H6)", "what": "The cross section and rate for the ionisation of (disilylamino)trimethylgermane by electrons, with its polarisability, in the gas", "formula": "C3H15GeNSi2", "ligands": {"Me": "methyl", "NSi2H6": "disilylamido"}, "about": "Each species is calculated as one molecule in vacuum, in its lowest form found. Molecules are chosen to fill series, and some have never been made.", "series": ["The ions of GeMe3X, in the gas"], "method": {"structure": "The lowest form found of the neutral, a singlet, from starts that the learned potential OrbMol-v2 proposed. It was relaxed in ωB97X-D3(BJ), in PySCF.", "cross_section": "The binary-encounter-Bethe (BEB) model of Kim and Rudd (Phys. Rev. A 50, 3954), a formula with no fitted constant, on the binding and kinetic energies of Hartree–Fock orbitals from PySCF 2.15.1. Those are in def2-TZVP. The level with the largest share (96%) of the orbital that ωB97X-D3(BJ)'s ion lacks is moved to ωB97M-V's vertical ionisation energy, as is any that lies above that, and the others keep Hartree–Fock's energies, which are often too deep. The rates depend strongly on those levels, so they're rougher than the peak. It's the total over all the ions that a collision gives, but leaves out excitation followed by autoionisation. Orbitals of like energies are listed together. Atoms beyond Ne have that basis uncontracted, and SBKJC core potentials, after Huo and Kim (Chem. Phys. Lett. 319, 576). Ionisation from those cores is left out.", "on_G₀W₀'s_levels": "The same sum, on ωB97X-D3(BJ)'s orbitals in that basis, with their binding energies from PySCF's G₀W₀ (density-fitted, by analytic continuation), and with no level moved. Each estimates a band of the photoelectron spectrum, without spin–orbit coupling, though beyond about 20 eV a real band often breaks up into satellites. Levels that DFT puts deeper than 40 eV only keep DFT's energies, and are marked so. A level's make-up is Löwdin's, in the free atoms' orbitals.", "dipole_and_polarisability": "ωB97M-V without its VV10 term, in PySCF, with all electrons in x2c-TZVPPall and diffuse functions. The polarisability is the electronic part alone, from the dipole in small static fields."}, "checks_against_measurements": ["On 13 measured peak cross sections of main-group molecules (etchants, CO2 and halides of Si, Ga, Ge and Sn), BEB on Hartree–Fock's levels is off by a mean of 1.54 Å² (20.6%), and it misses the limits that were set beforehand (20% in values, 50% in their differences, and 85% of those with the right sign). Its mean signed error is -9.8%, and its largest is 3.71 Å². Its differences between related molecules are 38% off, and 10 of the 11 that are clearly not zero have the right sign. On those 13, BEB on G₀W₀'s levels is off by 22.7%, and misses the limits too. On 7 more (alcohols, oxides of nitrogen and C2H2), which are too few to judge, the two are off by 12.5% and 20.6%, or 16.1% and 19.5% with a rough value for SiMe4.", "The rates, and the cross sections away from the peak, aren't checked.", "On 240 measured photoelectron bands up to 20 eV, of 50 small closed-shell molecules with no metal (matched in order), G₀W₀ is off by a mean of 0.24 eV (1.6%) and at most 1.0 eV, which passes the limit of 3% that was set beforehand. On 58 measured first bands of closed shells, many with heavy atoms, G₀W₀ is off by a mean of 0.15 eV (1.3%) and at most 0.5 eV, which passes the limit of 3% that was set beforehand. Radicals' aren't checked.", "On 16 measured polarisabilities (of hydrides, halides, three metallocenes and OsO4), ωB97M-V is off by a mean of 0.31 Å³ (3.6%), which passes the limit of 6% that was set beforehand, as do its trends. It had no case like this one, so this counts as unchecked."], "vertical_ionisation_energy_eV": {"ωB97M-V": 8.99, "PBE0-D3(BJ)": 8.67, "r²SCAN-D4": 8.5, "B2GP-PLYP-D3(BJ)": 8.99, "CCSD(T)": 9.07}, "Hartree–Fock_orbitals_[binding_eV,kinetic_eV,electrons]": [[10.2, 34.2, 2, "moved to the ionisation energy"], [11.4, 28.4, 2], [11.8, 25.4, 2], [12.2, 27.0, 2], [12.5, 17.7, 2], [12.8, 15.0, 2], [14.0, 21.6, 4], [14.3, 29.0, 2], [15.0, 25.6, 6], [15.5, 23.6, 4], [15.8, 22.6, 2], [17.3, 19.3, 2], [19.2, 17.3, 2], [19.9, 14.9, 2], [25.2, 32.8, 4], [26.3, 29.6, 2], [30.2, 43.8, 2], [305.2, 435.9, 6], [422.3, 601.9, 2]], "BEB_cross_section_Å²": {"10 eV": 0.166, "12 eV": 0.57, "15 eV": 2.53, "20 eV": 7.75, "30 eV": 15.2, "50 eV": 20.8, "70 eV": 21.7, "100 eV": 20.8, "200 eV": 16.0, "500 eV": 9.14, "1000 eV": 5.47}, "its_peak": {"eV": 69, "Å²": 21.7}, "BEB_rate_coefficient_for_Maxwellian_electrons_m³_per_s": {"kT = 2 eV": {"value": 4.5e-16, "with_the_methods'_highest_and_lowest_ionisation_energies": [4.3e-16, 5.3e-16]}, "kT = 3 eV": {"value": 3.9e-15, "with_the_methods'_highest_and_lowest_ionisation_energies": [3.8e-15, 4.2e-15]}, "kT = 5 eV": {"value": 2.7e-14, "with_the_methods'_highest_and_lowest_ionisation_energies": [2.7e-14, 2.8e-14]}, "kT = 10 eV": {"value": 1.5e-13, "with_the_methods'_highest_and_lowest_ionisation_energies": [1.5e-13, 1.5e-13]}}, "on_G₀W₀'s_levels": {"G₀W₀_levels_[binding_eV,kinetic_eV,electrons,make-up]": [[9.4, 35.7, 2, "55% N 2p, 24% H 1s"], [10.8, 29.5, 2, "64% C 2p"], [11.2, 26.1, 2, "52% C 2p"], [11.5, 27.8, 2, "35% H 1s, 32% N 2p"], [11.9, 18.1, 2, "60% H 1s, 31% Si 3p"], [12.3, 15.1, 2, "60% H 1s, 36% Si 3p"], [13.1, 21.6, 4, "35% H 1s, 26% Si 3p"], [13.2, 29.6, 2, "41% N 2p, 25% H 1s"], [14.1, 26.0, 6, "56% C 2p, 37% H 1s"], [14.5, 23.6, 4, "54% C 2p, 34% H 1s"], [14.9, 22.5, 2, "49% C 2p, 29% H 1s"], [16.1, 20.5, 2, "31% H 1s, 23% C 2p"], [17.6, 18.0, 2, "25% H 1s, 21% N 2p"], [18.2, 14.5, 2, "41% Si 3s, 30% H 1s"], [22.2, 33.6, 4, "51% C 2s, 38% H 1s"], [23.0, 30.1, 2, "46% C 2s, 31% H 1s"], [25.5, 42.8, 2, "58% N 2s"], [279.3, 435.5, 6, "99% C 1s", "DFT's"], [391.3, 601.4, 2, "100% N 1s", "DFT's"]], "BEB_cross_section_Å²": {"10 eV": 0.0874, "12 eV": 0.682, "15 eV": 3.41, "20 eV": 9.44, "30 eV": 17.6, "50 eV": 23.3, "70 eV": 24.0, "100 eV": 22.8, "200 eV": 17.4, "500 eV": 9.87, "1000 eV": 5.9}, "its_peak": {"eV": 66, "Å²": 24.0}, "BEB_rate_coefficient_for_Maxwellian_electrons_m³_per_s": {"kT = 2 eV": 5.3e-16, "kT = 3 eV": 4.7e-15, "kT = 5 eV": 3.3e-14, "kT = 10 eV": 1.7e-13}, "agreement": "Its first level, at 9.38 eV, is 4% above ωB97M-V's vertical ionisation energy. Its peak is 11% above that on Hartree–Fock's levels, and its rate at kT = 3 eV is 22% above theirs."}, "in_ωB97M-V": {"dipole_moment_D": 1.92, "mean_polarisability_Å³": 18.8}, "atoms_in_ωB97X-D3(BJ)_Å": "Ge 0.000 0.000 0.000; C -0.879 0.652 1.611; H -0.153 0.669 2.438; H -1.263 1.673 1.471; H -1.715 -0.001 1.902; C 1.446 1.191 -0.527; H 1.059 2.208 -0.691; H 2.216 1.232 0.258; H 1.919 0.843 -1.457; C 0.636 -1.822 0.252; H 1.385 -1.860 1.057; H 1.098 -2.204 -0.670; H -0.202 -2.482 0.522; Si -0.824 -0.516 -2.942; N -1.274 -0.009 -1.362; Si -2.886 0.504 -1.067; H -1.634 -1.674 -3.411; H 0.607 -0.927 -2.917; H -0.977 0.570 -3.949; H -3.644 0.383 -2.343; H -3.565 -0.326 -0.034; H -2.958 1.919 -0.610", "run_times": ["ωB97X-D3(BJ) relaxations of a neutral species, with its vibrations, and its single points in four functionals and with spin–orbit coupling, and its ions at that structure, its Hartree–Fock orbitals and its dipole in small fields, in PySCF (22 atoms): 1,026 s on 8 vCPUs (AMD EPYC).", "ωB97X-D3(BJ) single points of a neutral and its cation, with the neutral's Hartree–Fock orbitals and G0W0 levels, in PySCF (22 atoms): 247 s on 8 vCPUs (AMD EPYC)."]}